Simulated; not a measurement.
{"formula": "TlAgSe2", "space_group": "P6_3/mcm", "property": "the gap and the moments in HISS, a hybrid with two range separations", "method": {"name": "a middle-range hybrid, starting from the crystal as relaxed in r²SCAN+rVV10", "program": "dft", "run_in": "HISS", "in_general": "HISS has exact exchange only at middle range (Lucero et al., 2012). Spin–orbit coupling and zero-point motion are left out. Allowing for those, in our tests it usually beat HSE06 in main-group semiconductors above 1.5 eV (tetrahedral ones mostly within 0.3), copper and silver halides, and wide-gap ionic crystals, though there it stays too narrow. Narrower gaps were too wide, and transition-metal oxides' by up to 3 eV. The DFT code gives the levels and the moments, and our own scripts find the band edges among them.", "caveats": ["The authors of HISS fitted its three parameters partly to the band gaps of a small set of solids, and this crystal may have been among them."]}, "notes": ["The DFT code calculated the crystal as relaxed in r²SCAN+rVV10, with no atom moved, in HISS, which has exact exchange only at middle range, on PBE: at most 36%, where two electrons are 0.8 Å apart, and none where they meet or are far apart.", "The ground state has no moments and none were allowed here, so a gap that needs them would be missed."], "caution": "Some of these results are doubtful; see the notes after them.", "values": {"band_gap_by_HISS_in_eV": 0, "excess_of_the_least_direct_gap_over_the_band_gap_by_HISS_in_eV": null}, "structure": {"cell": {"a": 10.158, "c": 7.409}, "sites": [["Tl", "2a", 0, 0, 0.25], ["Tl", "4c", "1/3", "2/3", 0.25], ["Ag", "6g", 0.2939, 0, 0.25], ["Se", "12i", 0.2034, 0.4068, 0]], "relaxed_in": "r²SCAN+rVV10", "starting_structure": "a measured one from the Crystallography Open Database"}, "notes_on_the_results": {"notes": ["Band gap (HISS): none.", "Band gap (r²SCAN+rVV10): none, so it is a metal. The density of states at the Fermi level, averaged over about 0.1 eV, is 0.57 per eV per atom."], "on_the_method": {"caveats": ["This structure dates from 1965 and is probably wrong: it has flat rings of six Se, and most of its Tl has no bond to Se."]}}, "run_times": {"this_calculation": ["HISS single point with band energies (24 atoms, 36 k-points, bands at 9 k-points): 14 min on 32 vCPUs (Intel Xeon).", "HISS single point (24 atoms, 36 k-points): 2.7 min on 32 vCPUs (AMD EPYC).", "Together these used 8.8 vCPU-hours."]}}